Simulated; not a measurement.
{"formula": "Nb2Co2Pd", "space_group": "P4/mbm", "property": "Bader charges", "method": {"name": "r²SCAN, with Bader's analysis of the density", "program": "our DFT code", "known_error": "In our tests on over 100 crystals, our DFT code's and VASP's mean charges of an element differed by 0.01 e in the median, and by about 0.3 e at most, in perchlorates, where our DFT code's match a calculation with all the electrons."}, "notes": ["A Bader charge is not an oxidation state: in a salt it's usually smaller, and in an alloy it also counts how the atoms share the space.", "Our own script averages the atoms' charges, and gives any maximum of the density on a bond between two like atoms of a non-metal or metalloid to those atoms.", "Electrons between the atoms, as in an electride, count as an atom's unless the density has a maximum there.", "The remaining notes are on the crystal's structure and ground state.", "r²SCAN puts the magnetic metals Cr, Fe and Co too low in energy beside many of their compounds, so one that has been made can seem unstable, most of all where that element is among its competing phases.", "r²SCAN can give a metal moments that are too large, or that the real one lacks, and can choose the wrong order."], "structure": {"cell": {"a": 6.906, "c": 2.988}, "sites": [["Nb", "4g", 0.1704, 0.6704, 0], ["Co", "4h", 0.3696, 0.8696, 0.5], ["Pd", "2b", 0, 0, 0.5]], "relaxed_in": "r²SCAN", "starting_structure": "a calculated one from the Alexandria database"}, "values": {"mean_charges_e": {"Nb": 1.19, "Co": -0.82, "Pd": -0.73}, "mean_basin_volumes_Å3": {"Nb": 13.2, "Co": 13.4, "Pd": 18.0}}, "ground_state": {"method": "r²SCAN", "program": "our DFT code", "energy_above_hull_meV_per_atom": 51, "magnetic_order": "antiferromagnetic"}, "run_times": {"this_property": ["Our DFT code, r²SCAN single point with Bader charges (10 atoms, 600 k-points, spin-polarised): 50 s on 16 vCPUs (AMD EPYC)."]}}